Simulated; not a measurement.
{"formula": "La2CuS4", "space_group": "P2_1/c", "property": "surface energy and band edges", "of": {"face": "(0 1 0)", "termination": "S, with S at 0.10 Å and S at 0.38 Å beneath it as cut"}, "method": {"name": "r²SCAN on a slab", "program": "dft"}, "notes": ["The cut breaks 17.1 La–S (2.87 to 3.37 Å), 2.4 Cu–S (2.24 Å) and 1.2 S–S (2.11 Å) bonds per nm², besides 2.4 La–Cu (3.29 Å) contacts, for the two new faces together.", "The slab is bare and stoichiometric. A learned potential (PET-OMat) chose its cut and starting positions, from which r²SCAN relaxed it.", "The remaining notes are on the crystal's structure and ground state.", "r²SCAN puts Cu's and Ag's filled d levels too high, so such a compound's gap is typically 0.6 to 1.1 eV too narrow, and can close."], "caution": "Some of these results are doubtful; see the notes after them.", "structure": {"cell": {"a": 7.76, "b": 7.584, "c": 10.919, "beta": 104.66}, "sites": [["La", "4e", 0.0295, 0.1251, 0.3249], ["La", "4e", 0.4404, 0.2021, 0.139], ["Cu", "4e", 0.1776, 0.6163, 0.4959], ["S", "4e", 0.0539, 0.2123, 0.5867], ["S", "4e", 0.2527, 0.605, 0.707], ["S", "4e", 0.2903, 0.0675, 0.875], ["S", "4e", 0.3897, 0.5548, 0.0259]], "relaxed_in": "r²SCAN", "starting_structure": "a measured one from the Crystallography Open Database", "slab": {"atoms": 56, "thickness_A": 15.2, "surface_cell": {"a": 7.76, "b": 10.92, "gamma": 104.7}}}, "values": {"surface_energy_J_per_m2": null, "ionisation_energy_eV": null, "electron_affinity_eV": null}, "ground_state": {"method": "r²SCAN", "program": "dft", "energy_above_hull_meV_per_atom": 1, "magnetic_order": "none"}, "notes_on_the_results": {"notes": ["More than 3.5 Å below the face, neighbouring atoms move 0.5 Å against each other as the slab relaxes, so it may no longer be a piece of this crystal. So its figures are unreliable, and none is given as a value.", "The remaining notes are on the crystal's structure and ground state.", "Learned potentials relaxed some other structures of this formula and put them higher, and DFT didn't calculate them, so one may still be lower."], "on_the_method": {"known_error": "None applies, since it gives no value."}}, "run_times": {"this_property": ["The learned potential PET-OMat, first guess at the structure, which DFT may not use (28 atoms): 13 s on 4 vCPUs (Intel Xeon).", "The learned potential PET-OMat, screening and relaxations of candidate slabs, 3 runs (at most 128 atoms): from 56 s (1 face) to 8.9 min (15 faces) on 16 vCPUs (Intel Xeon), summing to 12 min.", "r²SCAN relaxation in a fixed cell, 11 runs (cell with vacuum): from 37 s (28 atoms, 9 k-points, 7 steps) to 3.6 min (84 atoms, 20 k-points, 7 steps) on 16 vCPUs (AMD EPYC), summing to 14 min.", "r²SCAN single point, 11 runs: from 17 s (28 atoms, 9 k-points, cell with vacuum) to 2.7 min (84 atoms, 35 k-points, cell with vacuum) on 16 vCPUs (AMD EPYC), summing to 10 min.", "r²SCAN single point, 5 runs (28 atoms): from 23 s (3×3×3 k-mesh) to 49 s (9 k-points, cell with vacuum) on 4 vCPUs (AMD EPYC), summing to 2.8 min.", "r²SCAN single point with band energies, 3 runs (cell with vacuum): from 88 s (56 atoms, 9 k-points, bands at 16 k-points) to 2.5 min (84 atoms, 4 k-points, bands at 14 k-points) on 16 vCPUs (AMD EPYC), summing to 6.2 min.", "r²SCAN single point with band energies, 2 runs (28 atoms, bands at 1 k-point): 19 s (12 k-points) and 23 s (18 k-points) on 4 vCPUs (AMD EPYC).", "HSE06 single point with band energies (28 atoms, 18 k-points, bands at 3 k-points): 35 s on 32 vCPUs (AMD EPYC).", "HSE06 single point, 3 runs (4 k-points, cell with vacuum): from 42 s (28 atoms) to 3.7 min (56 atoms) on 16 vCPUs (AMD EPYC), summing to 5.2 min.", "Together these used 13 vCPU-hours.", "These runs were for 5 cuts of its faces together."]}}